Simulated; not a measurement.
{"formula": "Te4O9", "space_group": "R-3", "property": "point defect", "of": {"defect": "Te vacancy", "site": ["Te", "18f", 0.0214, 0.2847, 0.5808]}, "method": {"name": "r²SCAN+rVV10 supercell at one k-point, searched from several starting structures in PBEsol, corrected for its size, and set against HSE06's band edges", "program": "VASP 6.6.1, with our DFT code for the band edges and the permittivity, and pydefect 0.10.1 for the correction", "known_error": "Seven anion vacancies' levels were 0.6 eV from measured ones on average; formation energies were 0.5 eV off for Schottky and Frenkel pairs, nearly all in halides, and a like calculation of neutral oxygen vacancies was 0.8 eV off."}, "notes": ["Charges from +4 to −4 were calculated, in a supercell of 104 atoms whose images lie 11.8 Å apart. There, at one mean-value k-point, away from Γ, VASP relaxed 31 defect structures with PBEsol, and then, with r²SCAN+rVV10, the best at each charge that the defect held. A relaxation stops, often at its first step in the second functional, once it is predicted to gain under 4 meV more in the first or 8 meV in the second, and that gain is counted. One that runs out of steps may have up to 50 meV left. The size correction (after Kumagai and Oba) uses a static permittivity of 7 to 22 by axis. Of two sites it is on the one that is lowest at a charge of 0, by 1.28 eV in PBEsol. Its other charges were started only there, and on another site its levels may differ.", "The remaining notes are on the crystal's structure and ground state.", "The gap in r²SCAN+rVV10 is typically 20 to 30% too narrow, by our tests."], "caution": "Some of these results are doubtful; see the notes after them.", "values": {"host_band_gap_eV": 3.57, "stable_charges": [3, 2, 1, 0, -2, -4], "further_charges_may_be_stable": true, "transition_levels": [{"charges": "+3/+2", "above_valence_band_eV": 0.49, "below_conduction_band_eV": 3.09}, {"charges": "+2/+1", "above_valence_band_eV": 1.12, "below_conduction_band_eV": 2.45}, {"charges": "+1/0", "above_valence_band_eV": 1.2, "below_conduction_band_eV": 2.37}, {"charges": "0/-2", "above_valence_band_eV": 1.88, "below_conduction_band_eV": 1.69}, {"charges": "-2/-4", "above_valence_band_eV": 2.19, "below_conduction_band_eV": 1.38}], "formation_energy_with_fermi_level_at_valence_band_top_eV": {"+4": 2.68, "+3": 2.38, "+2": 2.86, "+1": 3.99, "0": 5.19, "-1": 7.48, "-2": 8.94, "-3": 11.31, "-4": 13.33}, "formation_energy_with_fermi_level_in_mid_gap_eV": 5.19, "growth_for_these_energies": {"chemical_potentials_from_elements_at_0_K_eV": {"Te": -1.74}, "in_equilibrium_with": ["solid TeO₂ from the Materials Project"]}, "unpaired_electrons": {"+3": 1, "+2": 0, "+1": 1, "0": 0, "-2": 0, "-4": 0}, "capture_of_a_carrier": {"charge_before": -4, "captures": "hole", "zero_phonon_line_eV": 2.01, "relaxation_energy_eV": 0.6, "mean_phonon_energy_meV": 34, "huang_rhys_factor": 17.8, "classical_barrier_to_nonradiative_capture_eV": 0.83, "emission_peak_if_radiative_eV": 1.41, "emission_width_at_300_K_eV": 0.44}}, "structure": {"cell": {"a": 9.327, "c": 14.463}, "sites": [["Te", "6c", 0, 0, 0.1817], ["Te", "18f", 0.0214, 0.2847, 0.5808], ["O", "18f", 0.0187, 0.1736, 0.2593], ["O", "18f", 0.0303, 0.7713, 0.5461], ["O", "18f", 0.0328, 0.1795, 0.9004]], "relaxed_in": "r²SCAN+rVV10", "starting_structure": "a measured one from the Crystallography Open Database"}, "ground_state": {"method": "r²SCAN+rVV10", "program": "our DFT code", "energy_above_hull_meV_per_atom": 0, "magnetic_order": "none"}, "notes_on_the_results": {"notes": ["Aligned by the mean electrostatic potential, HSE06's valence-band top lies 0.53 eV below r²SCAN+rVV10's, and its conduction-band bottom 0.28 eV above r²SCAN+rVV10's, whose gap is 2.76 eV with the supercell's settings. These values leave out spin–orbit coupling, which hardly changes the ground state's gap. Unless it is said below, a deep level stays put while those edges move, so its depth changes by that edge's shift.", "The level (0/−2) takes more than one electron at once (negative U), and there the charge −1 lies 0.42 eV higher. The level (−2/−4) takes more than one electron at once (negative U), and there the charge −3 lies 0.18 eV higher.", "At a charge of 0, one O atom nearby moves 2.0 Å, and then has 1 O at 1.47 Å, while one other O atom moves 1.3 Å. At a charge of +1, with one unpaired electron and 76% of the atoms' spin on one O, one O atom nearby moves 2.0 Å, and then has 1 O at 1.47 Å, while one other O atom moves 1.3 Å. At a charge of +2, one O atom nearby moves 1.8 Å, and then has 1 O at 1.33 Å, while one other O atom moves 1.1 Å. At a charge of −2, one Te atom nearby moves 1.3 Å, to lie between two empty sites, and then has 4 O at 1.95 to 2.20 Å. At a charge of +3, with one unpaired electron and 82% of the atoms' spin on three O, one O atom nearby moves 1.8 Å, and then has 1 O at 1.27 Å, while one other O atom moves 1.0 Å.", "At a charge of +4 it or the atoms near it can rearrange, but the best such structure that was found misses being stable by 0.30 eV where it comes nearest: one O atom nearby moves 1.6 Å, and then has 1 O at 1.24 Å, while one other O atom moves 1.6 Å towards the site.", "By these energies the crystal can't form from O₂ at 1000 K and 1 bar (−1.10 eV for O), so the growth that needs the least of that gas is taken, whether or not it is the best.", "At a charge of −4 the defect can capture a hole from the valence-band top, which frees 2.01 eV. The atoms then move, by 4.1 amu^½ Å in mass-weighted distance, and give 0.60 eV to phonons, so the emission peaks at 1.41 eV. Of that relaxation, 0.14 eV is the correction for the cell's size, mostly for the ions' polarisation beyond it. The motion and its forces are only those within the cell. By the forces that set off that motion, the phonons' mean energy is 34 meV, and so the Huang–Rhys factor is 18. That makes the band 0.33 eV wide at half its height in the cold, and 0.44 eV at 300 K. The two states' parabolas cross 0.83 eV up, which is the classical barrier to capture without light. Any error in HSE06's gap passes into these energies. This capture is at the level (−3/−4), 2.01 eV above the valence-band top and 1.56 eV below the conduction-band bottom. That isn't among the levels above, since the state at a charge of −3 misses being stable by 0.18 eV where it comes nearest. In that state, with one unpaired electron and 57% of the atoms' spin on one O and one Te, one Te atom nearby moves 1.3 Å, to lie between two empty sites, and then has 4 O at 1.95 to 2.17 Å. Stiff modes rule the phonons' mean energy, so the Huang–Rhys factor is a lower bound. The hole is taken from its band's edge, though by this method it first traps itself in this crystal, by 0.37 eV, which would lower the zero-phonon line by as much. In our tests in GaN, this method's emission peaks were 0.15 to 0.9 eV too low.", "A separate search, for the crystal's doping limits or its neutral vacancies, which our DFT code relaxed from a learned potential's guesses, found this defect lower, with a formation energy at the valence-band top of 4.53 eV at a charge of 0 and 19.95 eV at −6, though perhaps on another site. So a stable charge or a level may be missing or wrong here.", "With the Fermi level less than 0.24 eV below the conduction-band bottom its energy is below zero, so it would form until it had pushed the Fermi level back.", "The size correction reaches 2.5 eV, so the energy at a charge of −3 and −4 is less sure. The level (+3/+2) lies inside r²SCAN's own valence band, and would leave the gap if it moved with that edge to HSE06's. By this method, the last hole at a charge of +3 is bound hardly more deeply, if at all, than one that traps itself in the perfect crystal, which gains 0.37 eV with its self-interaction avoided. So it may belong or pass to the host, and that charge may not be stable. The charge +1 is stable by only 0.04 eV, which is within this method's error, so it may not be stable at all. Its structure at a charge of −4 isn't described here, and may differ by bonds that are broken or made. Only the nearest neighbours are listed, so longer bonds may be left out. HSE06 often makes so wide a gap too narrow, by a few tenths of an eV or, in the widest, by over 2 eV, so levels may lie further from one edge or both than is given, and one just inside the true gap may be missed. The edges' error also passes into the formation energies of charged states, and of those with a shallow or localised carrier."]}, "run_times": {"this_property": ["Our DFT code, r²SCAN single point (26 atoms, 32 k-points): 16 s on 4 vCPUs (Intel Xeon).", "Our DFT code, r²SCAN single point (26 atoms, 5×5×5 k-mesh): 8 s on 16 vCPUs (Intel Xeon).", "Our DFT code, r²SCAN single point with band energies, 3 runs (26 atoms, 32 k-points): from 12 s (bands at 15 k-points) to 16 s (bands at 48 k-points) on 16 vCPUs (AMD EPYC), summing to 43 s.", "Our DFT code, r²SCAN single point with band energies (26 atoms, 50 k-points, bands at 4 k-points): 10 s on 4 vCPUs (AMD EPYC).", "Our DFT code, HSE06 single point with band energies (26 atoms, 32 k-points, bands at 1 k-point): 55 s on 16 vCPUs (AMD EPYC).", "Our DFT code, r²SCAN DFPT Γ-point phonons, permittivity and Born charges with their ground state (26 atoms, 50 k-points, 72-point k-mesh for the field's response in a reduced basis): 12 min on 16 vCPUs (AMD EPYC).", "pydefect, finite-size charge corrections, 37 runs: 2 to 4 s each on 4 vCPUs (Intel Xeon), summing to 79 s.", "Its runs, timed or not, include those on the perfect crystal, and any on an element, but not those behind its hull of competing phases."]}}